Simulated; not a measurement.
{"formula": "La3NSe2", "space_group": "C2/c", "property": "relaxed structure and formation energy", "method": {"name": "r²SCAN+rVV10", "program": "dft"}, "notes": ["A learned potential took the relaxation's first steps, and DFT finished it. No distortion of lower symmetry was looked for, except any that an order of spins or orbitals brings, so the crystal may be unstable against one.", "The hull is built from a list of measured and predicted phases of these elements, in the same method. Most of those were relaxed by a learned potential and then loosely by DFT, which in a few left the potential's cell as it was.", "The states at the Fermi level are averaged over about 0.1 eV.", "A label such as La1 counts that element's sites, in the structure's order.", "The crystal's structure is within 0.1 Å of space group Immm.", "The formation energy is relative to double hcp La, N₂ molecules and trigonal Se.", "Our list of phases has no other structure of this formula, so none was compared."], "values": {"formation_energy_eV_per_atom": -1.974, "energy_above_hull_meV_per_atom": 77, "cohesive_energy_eV_per_atom": 5.79, "band_gap_eV": 0.0, "states_at_fermi_level_per_eV_per_atom": 0.42, "unenhanced_sommerfeld_coefficient_mJ_per_K2_per_mol_of_atoms": 1.0, "density_g_per_cm3": 6.61, "volume_Å3_per_atom": 24.66, "magnetic_order": "none", "dimensions_of_bonding": 3, "is_polar": false, "nearest_neighbours_Å": {"La–N": 2.61, "La–Se": 3.0}, "neighbours": {"La1": "2 N at 2.93 and 2.96 Å, 4 Se at 3.01 Å and 10 La (6 at 3.93 and 4 at 3.94 Å) [LaN₂Se₄ octahedron, angles 82 to 98°]", "La2": "2 N at 2.61 Å (98° apart), 4 Se (2 at 3.00 and 2 at 3.10 Å) and 7 La (1 at 3.43, 4 at 3.93 and 2 at 3.94 Å) [LaN₂Se₄ octahedron, angles 79 to 98°]", "N": "6 La (4 at 2.61, 1 at 2.93 and 1 at 2.96 Å)", "Se": "6 La (2 at 3.00, 2 at 3.01 and 2 at 3.10 Å)"}, "lowest_mixture_of_other_formulas": [{"formula": "LaSe", "space_group": "Fm-3m", "share_of_atoms": 0.5, "formation_energy_eV_per_atom": -2.274, "structure_is_from": "the Materials Project"}, {"formula": "La3N2Se", "space_group": "P-3m1", "share_of_atoms": 0.5, "formation_energy_eV_per_atom": -1.829, "structure_is_from": "OQMD"}], "energy_above_that_mixture_meV_per_atom": 77}, "structure": {"cell": {"a": 13.361, "b": 5.893, "c": 7.866, "beta": 107.12}, "sites": [["La", "4e", 0, 0.0008, 0.25], ["La", "8f", 0.1344, 0.5, 0.5673], ["N", "4e", 0, 0.4986, 0.25], ["Se", "8f", 0.1782, 0, 0.0892]], "relaxed_in": "r²SCAN+rVV10", "before_relaxation": {"source": "a calculated one from the Alexandria database", "space_group": "C2/c", "cell": {"a": 13.394, "b": 5.95, "c": 7.901, "beta": 107.15}, "sites": [["La", "4e", 0, 0.0237, 0.25], ["La", "8f", 0.1354, 0.4996, 0.5676], ["N", "4e", 0, 0.4692, 0.25], ["Se", "8f", 0.1775, 0.0005, 0.0887]]}}, "notes_on_the_results": {"notes": ["Through its 2 N and 4 Se, each La shares edges with 12 La, and corners with 6 La (La–N/Se–La 159 to 180°).", "No lower state came from starting with parallel or opposed spins."], "on_the_method": {"known_error": "On compounds with a large volume per atom in our tests, it missed measured formation enthalpies by 0.06 eV per atom and volumes by 1.7% on average. Its competing phases and elements may have used any of our builds. Put on one zero, their energies agreed within 0.13 meV per atom in nine of ten, but about one magnetic run in fifty ended in another state."}}, "run_times": {"relaxation_and_ground_state": ["The learned potential PET-MAD, first guess at the structure, which DFT may not use (12 atoms): 11 s on 4 vCPUs (Intel Xeon).", "r²SCAN+rVV10 single point (12 atoms, 36 k-points, spin-polarised): 20 s on 4 vCPUs (AMD EPYC).", "r²SCAN+rVV10 single point, 10 runs (light settings): from 7 s (12 atoms, 120 k-points) to 27 s (24 atoms, 60 k-points, spin-polarised) on 16 vCPUs (AMD EPYC), summing to 2.8 min.", "r²SCAN+rVV10 relaxation, 3 runs (12 atoms): from 24 s (162 k-points, 5 steps) to 29 s (135 k-points, 7 steps) on 16 vCPUs (AMD EPYC), summing to 81 s.", "r²SCAN+rVV10 single point with band energies (12 atoms, 200 k-points, bands at 206 k-points): 19 s on 16 vCPUs (AMD EPYC).", "Together these used 73 vCPU-minutes."]}}